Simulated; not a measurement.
{"formula": "Sr2CmOsO6", "space_group": "P2_1/c", "property": "electric field gradients and quadrupole couplings", "method": {"name": "r²SCAN", "program": "dft", "known_error": "These runs use the DFT code's usual PAW data, as the ground state did."}, "notes": ["The gradients are for atoms at rest. Vzz is the tensor's principal value of largest size. A coupling is the size of eQVzz/h, for the isotope's tabulated quadrupole moment Q (Stone, IAEA, INDC(NDS)-0833, 2021). A site's number counts its element's sites in the structure's order.", "Spin–orbit coupling is left out, which can move the gradients at and beside Cm and Os. In our tests it moved some heavy elements' by next to nothing, and Bi's in Bi₂Se₃ by over half.", "We haven't compared a gradient at Os with measurement, so the known error doesn't cover it.", "The gradients are those of the magnetic state, whose order, uneven filling of the orbitals or slight distortion can give a site a gradient or an asymmetry that the structure's symmetry forbids. Where it makes a site's atoms differ, the largest is given. An NQR line leaves out the hyperfine field of that order, which would split it.", "The gradient at Os depends on how its open d shell is filled, which spin–orbit coupling, left out here, can change. In our tests on four salts of Fe with nearly degenerate d orbitals, the splittings were mostly 1.6 to 3 times too large.", "The remaining notes are on the crystal's structure and ground state.", "Nearly all the compounds of Cm from which the hull is built are copies of like elements' compounds, so a missing competing phase is likelier than usual.", "The magnetic orders were compared without spin–orbit coupling, which is strong on Os, and can change which is lowest.", "r²SCAN can choose the wrong magnetic order, or give one to a crystal that really has none."], "caution": "The crystal's structure or ground state is in some doubt; see the notes after the results.", "values": {"sites": {"Sr": {"Vzz_1e21_V_per_m2": -4.63, "asymmetry": 0.27, "isotope": "87Sr", "quadrupole_coupling_size_MHz": 34.2, "highest_NQR_line_MHz": 5.66}, "Cm": {"Vzz_1e21_V_per_m2": null}, "Os": {"Vzz_1e21_V_per_m2": 1.57, "asymmetry": 0.48, "Vzz_axis": "at 72° to its shortest bond (to O)", "isotope": "189Os", "quadrupole_coupling_size_MHz": 32.7, "highest_NQR_line_MHz": 17.0}, "O1": {"Vzz_1e21_V_per_m2": 5.51, "asymmetry": 0.15, "isotope": "17O", "quadrupole_coupling_size_MHz": 3.41, "highest_NQR_line_MHz": 1.02}, "O2": {"Vzz_1e21_V_per_m2": 5.25, "asymmetry": 0.31, "isotope": "17O", "quadrupole_coupling_size_MHz": 3.25, "highest_NQR_line_MHz": 0.956}, "O3": {"Vzz_1e21_V_per_m2": 5.47, "asymmetry": 0.34, "isotope": "17O", "quadrupole_coupling_size_MHz": 3.39, "highest_NQR_line_MHz": 0.993}}}, "structure": {"cell": {"a": 5.826, "b": 5.917, "c": 10.085, "beta": 124.8}, "sites": [["Sr", "4e", 0.2612, 0.0415, 0.7507], ["Cm", "2a", 0, 0, 0], ["Os", "2d", 0.5, 0, 0.5], ["O", "4e", 0.1867, 0.0247, 0.2704], ["O", "4e", 0.2728, 0.692, 0.0431], ["O", "4e", 0.3583, 0.2285, 0.0459]], "relaxed_in": "r²SCAN", "starting_structure": "a guess, made by putting other elements into another crystal's structure, with its cell estimated from like compounds, by learned potentials and a fit to DFT's volumes"}, "ground_state": {"method": "r²SCAN", "program": "dft", "energy_above_hull_meV_per_atom": 0, "magnetic_order": "ferrimagnetic"}, "notes_on_the_results": {"notes": ["In 10²¹ V/m², Vzz comes out as +5.64 (asymmetry 0.29) at Cm. That isn't given as a value, since the f shell may be partly filled, and this calculation can't be relied on for which of its orbitals are filled.", "By Löwdin's projections in the DFT code, Os's d orbitals hold 5.71 electrons, and dxy + dx²−y² − (dxz + dyz)/2 − dz² is 0.00, with z along the axis of Vzz. These counts move charge from anions to cations, so they compare only between sites with like neighbours, and to about 0.03 electron. A positive imbalance makes Vzz more positive, but uneven p orbitals, which aren't counted, often outweigh it.", "The remaining notes are on the crystal's structure and ground state.", "Without a U, the gap in r²SCAN of a compound with moments on an open d shell can be several times too narrow."]}, "run_times": {"this_property": ["r²SCAN single point with electric field gradients (20 atoms, 140 k-points, spin-polarised): 1.8 min on 4 vCPUs (Intel Xeon).", "r²SCAN single point (20 atoms, 140 k-points, spin-polarised): 62 s on 16 vCPUs (Intel Xeon).", "Together these used 24 vCPU-minutes."]}}